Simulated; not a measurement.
{"formula": "LaTaON2", "space_group": "Fmmm", "property": "infrared spectrum", "method": {"name": "r²SCAN, from the harmonic vibrations at Γ and the Born charges", "program": "dft", "known_error": "In our tests of r²SCAN on 200 measured infrared and Raman lines of 41 crystals, half of the frequencies were within 1.6% and nine in ten within 7%, soft ones worst, but no intensity was compared with a measurement."}, "notes": ["By symmetry, the optical modes are 3Ag + 3B1g + 3B2g + 3B3g, seen in Raman spectra alone; 4B1u + 5B2u + 5B3u, seen in infrared spectra alone; and Au, seen in neither.", "The lines are at their harmonic, transverse frequencies, and a negative one is imaginary. Stability away from Γ wasn't calculated. Intensities are areas, averaged over directions and for a mole of the formula as it's written. A relative one has the largest as 100, and is null where symmetry forbids the line. Brackets give the direction of the field that is absorbed. Only the main shares of the kinetic energy are given. A line with no motion named may still stretch bonds.", "The values leave out spin–orbit coupling."], "values": {"infrared_active_lines": 14, "strongest_line_cm-1": null, "as_calculated_for_the_unstable_structure": {"strongest_line_cm-1": null, "its_intensity_km_per_mol": null, "total_intensity_km_per_mol": 16712, "highest_polar_longitudinal_frequency_cm-1": 748, "lines": [{"frequency_cm-1": -205, "symmetry": "B2u (∥ b)", "relative_intensity": 100, "raman_active": false, "kinetic_energy": "N 66%, Ta 23%", "motion": "stretches Ta–N"}, {"frequency_cm-1": -128, "symmetry": "B1u (∥ c)", "relative_intensity": 83, "raman_active": false, "kinetic_energy": "N 43%, Ta 34%, O 18%", "motion": "stretches Ta–N"}, {"frequency_cm-1": -60, "symmetry": "B3u (∥ a)", "relative_intensity": 35, "raman_active": false, "kinetic_energy": "N 60%, La 25%"}, {"frequency_cm-1": -51, "symmetry": "B3g", "relative_intensity": null, "raman_active": true, "kinetic_energy": "N 46%, O 36%, La 18%"}, {"frequency_cm-1": 86, "symmetry": "B2g", "relative_intensity": null, "raman_active": true, "kinetic_energy": "N 54%, La 46%"}, {"frequency_cm-1": 132, "symmetry": "B2u (∥ b)", "relative_intensity": 3, "raman_active": false, "kinetic_energy": "La 61%, Ta 30%"}, {"frequency_cm-1": 139, "symmetry": "B3u (∥ a)", "relative_intensity": 5, "raman_active": false, "kinetic_energy": "Ta 60%, La 32%"}, {"frequency_cm-1": 141, "symmetry": "Ag", "relative_intensity": null, "raman_active": true, "kinetic_energy": "La 100%"}, {"frequency_cm-1": 146, "symmetry": "B3g", "relative_intensity": null, "raman_active": true, "kinetic_energy": "La 81%"}, {"frequency_cm-1": 147, "symmetry": "B2g", "relative_intensity": null, "raman_active": true, "kinetic_energy": "La 53%, N 47%"}, {"frequency_cm-1": 168, "symmetry": "B1u (∥ c)", "relative_intensity": 20, "raman_active": false, "kinetic_energy": "La 56%, Ta 16%"}, {"frequency_cm-1": 229, "symmetry": "Au", "relative_intensity": null, "raman_active": false, "kinetic_energy": "Ta 100%"}, {"frequency_cm-1": 231, "symmetry": "B2u (∥ b)", "relative_intensity": 2, "raman_active": false, "kinetic_energy": "Ta 92%"}, {"frequency_cm-1": 231, "symmetry": "B3u (∥ a)", "relative_intensity": 0, "raman_active": false, "kinetic_energy": "Ta 68%, N 27%"}, {"frequency_cm-1": 256, "symmetry": "B3u (∥ a)", "relative_intensity": 12, "raman_active": false, "kinetic_energy": "N 75%, Ta 20%"}, {"frequency_cm-1": 280, "symmetry": "B2u (∥ b)", "relative_intensity": 0, "raman_active": false, "kinetic_energy": "O 68%, N 26%"}, {"frequency_cm-1": 312, "symmetry": "Ag", "relative_intensity": null, "raman_active": true, "kinetic_energy": "O 74%, N 26%"}, {"frequency_cm-1": 340, "symmetry": "B1u (∥ c)", "relative_intensity": 3, "raman_active": false, "kinetic_energy": "O 53%, N 46%"}, {"frequency_cm-1": 446, "symmetry": "B3g", "relative_intensity": null, "raman_active": true, "kinetic_energy": "O 52%, N 48%"}, {"frequency_cm-1": 478, "symmetry": "Ag", "relative_intensity": null, "raman_active": true, "kinetic_energy": "N 74%, O 26%"}, {"frequency_cm-1": 507, "symmetry": "B2g", "relative_intensity": null, "raman_active": true, "kinetic_energy": "N 100%"}, {"frequency_cm-1": 558, "symmetry": "B2u (∥ b)", "relative_intensity": 19, "raman_active": false, "kinetic_energy": "N 87%", "motion": "stretches Ta–N"}, {"frequency_cm-1": 574, "symmetry": "B3u (∥ a)", "relative_intensity": 8, "raman_active": false, "kinetic_energy": "O 77%, N 22%", "motion": "stretches Ta–O"}, {"frequency_cm-1": 588, "symmetry": "B1g", "relative_intensity": null, "raman_active": true, "kinetic_energy": "N 92%", "motion": "stretches Ta–N"}, {"frequency_cm-1": 595, "symmetry": "B1u (∥ c)", "relative_intensity": 17, "raman_active": false, "kinetic_energy": "N 90%", "motion": "stretches Ta–N"}, {"frequency_cm-1": 612, "symmetry": "B1g", "relative_intensity": null, "raman_active": true, "kinetic_energy": "O 74%, N 26%", "motion": "stretches Ta–O"}, {"frequency_cm-1": 910, "symmetry": "B1g", "relative_intensity": null, "raman_active": true, "kinetic_energy": "N 83%, O 17%", "motion": "stretches Ta–N"}]}}, "structure": {"cell": {"a": 7.911, "b": 8.031, "c": 8.268}, "sites": [["La", "8i", 0, 0, 0.2459], ["Ta", "8e", 0.25, 0.25, 0], ["O", "8h", 0, 0.3103, 0], ["N", "8f", 0.25, 0.25, 0.25], ["N", "8g", 0.1901, 0, 0]], "relaxed_in": "r²SCAN", "starting_structure": "a calculated one from the Materials Project"}, "ground_state": {"method": "r²SCAN", "program": "dft", "energy_above_hull_meV_per_atom": 50, "magnetic_order": "none"}, "notes_on_the_results": {"notes": ["The mode at 205i cm⁻¹ would give the strongest line if its frequency were real. The second strongest line, at 128i cm⁻¹, is 83% as strong as the strongest, so a small error could make them change places. No line or strength counts as a value, since the structure is unstable.", "The Born charges, as means over directions and each element's atoms, are 4.21 for La, 9.28 for Ta, −3.58 for O and −4.96 for N.", "An imaginary frequency means that in r²SCAN the crystal would distort along that vibration. Moving the atoms along the vibration at 205i cm⁻¹ would lower the space group to Fmm2.", "The remaining notes are on the crystal's structure and ground state.", "The crystal's relaxation began in space group C2/m with 10 atoms in the primitive cell, and ended within 0.03 Å of the higher symmetry of space group Fmmm.", "The crystal lies 50 meV per atom above another structure of this formula, one from OQMD in space group P1.", "At its size, the gap in r²SCAN is typically 20 to 40% too narrow, by our tests, and can be under half the real one."]}, "run_times": {"this_property": ["r²SCAN DFPT Γ-point phonons, permittivity and Born charges with their ground state (10 atoms, 192 k-points, 9×9×9 k-mesh for the density and further k-points of its own for the field's response): 93 s on 16 vCPUs (AMD EPYC)."]}}